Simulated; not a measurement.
{"formula": "CaPdN", "space_group": "P4_2/mmc", "property": "plasma frequency and Fermi velocity", "method": {"name": "r²SCAN", "program": "The DFT code and BoltzTraP2 26.3.1", "known_error": "In our tests on 28 metals, its plasma frequencies missed the measured ones by 13% in the median and were mostly too high, most of all in the magnets Fe and FeSn, at 1.7 and 2.6 times the measured."}, "notes": ["BoltzTraP2 interpolated the bands from 484 irreducible k-points. The sums over the Fermi surface are at 300 K, without spin–orbit coupling. The plasma frequency is Drude's, unscreened. All electrons are taken to have one mean free path λ, which isn't calculated. Correlations that make electrons heavier are left out."], "structure": {"cell": {"a": 3.814, "c": 6.862}, "sites": [["Ca", "2e", 0, 0, 0.25], ["Pd", "2b", 0.5, 0.5, 0], ["N", "2c", 0, 0.5, 0]], "relaxed_in": "r²SCAN", "starting_structure": "a calculated one from the Alexandria database"}, "values": {"plasma_frequency_eV": 4.41, "rms_fermi_velocity_1e5_m_per_s": 5.52, "resistivity_times_mean_free_path_1e-16_ohm_m2": 14.0, "lowest_plasma_frequency_eV": 1.14, "highest_plasma_frequency_eV": 5.34, "resistivity_times_mean_free_path_along_best_axis_1e-16_ohm_m2": 9.54, "resistivity_times_mean_free_path_along_worst_axis_1e-16_ohm_m2": 236}, "ground_state": {"method": "r²SCAN", "program": "dft", "energy_above_hull_meV_per_atom": 54, "magnetic_order": "none"}, "notes_on_the_results": {"notes": ["The plasma frequency is 5.34 eV in the ab plane and 1.14 along c, with a root mean square of 4.41. On their own k-mesh, these sums have 0.41 states per eV and atom at the Fermi level.", "The resistivity times λ is 9.54 × 10⁻¹⁶ Ω m² in the ab plane and 236 along c, with a harmonic mean of 14.0."]}, "run_times": {"this_property": ["r²SCAN single point with band energies, 4 runs (6 atoms, 400 k-points): from 7 s (bands at 196 k-points) to 14 s (bands at 320 k-points) on 4 vCPUs (AMD EPYC), summing to 41 s.", "r²SCAN single point with band energies (6 atoms, 400 k-points, bands at 484 k-points): 6 s on 16 vCPUs (AMD EPYC).", "BoltzTraP2, band interpolation and Boltzmann transport, 3 runs (6 atoms, 5 bands): from 5 s (84 irreducible k-points) to 8 s (484 irreducible k-points) on 4 vCPUs (AMD EPYC), summing to 19 s.", "Together these used 5.6 vCPU-minutes."]}}